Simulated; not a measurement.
{"property": "capture of carriers at a defect's level", "host": "wurtzite GaN", "formula": "GaN", "space_group": "P6_3mc", "defect": "Mn on a site of Ga next to an interstitial F", "symbol": "Mn_Ga–F_i", "level": "(0/-1)", "series": ["Capture at the levels of Mn_Ga–F_i in wurtzite GaN", "Capture at the (0/-1) level of Mn_Ga in wurtzite GaN, alone and with a neighbouring defect", "Capture at the (0/-1) level of F_i in wurtzite GaN, alone and with a neighbouring defect"], "method": "Every value is calculated by DFT, and not measured, in our plane-wave PAW DFT code. Each is under its method's name: the screened hybrid HSE06; DD-r²SCAN, which is r²SCAN with a share of 1/ε∞ = 0.184 of unscreened exact exchange; the middle-range hybrid HISS; or plain r²SCAN, whose gap is too narrow. The cell has 156 sites, on r²SCAN's lattice, with one mean-value k-point and smooth cutoffs centred on 510 eV (HSE06 and HISS) and 570 eV (DD-r²SCAN and r²SCAN). Each charge's start came from a search of many sites, shapes and spins in r²SCAN and HSE06, on an earlier build. HSE06 relaxed those starts. To find two states that a downhill path joins, one charge's structure is then given the other charge and relaxed. Each method relaxed both states at those spins, and followed each along the line through the minima, with closed shells kept unpolarised. Lower electronic states were searched for at both minima's structures, and not at the other points. The points take a looser SCF tolerance than the default, which moved a test's energy by under 0.2 meV. Where the carrier leaves its orbital on the defect, the difference of the two curves is extended as a straight line. Levels have Kumagai and Oba's correction (Phys. Rev. B 89, 195205), and count from that method's own band edges. The ions beyond the cell are added, as a second vibration that a point charge displaces, to the relaxation energies, Huang–Rhys factors, light, barriers and cross-sections. Cross-sections follow Alkauskas, Yan and Van de Walle (Phys. Rev. B 90, 075202), on each method's anharmonic curves. All take HSE06's electron–phonon coupling with the bands within 26 meV of the edge, uncorrected for the cell's charge, and a point charge's Sommerfeld factor at HSE06's harmonic mean mass. That analysis is by our own code. There is no spin–orbit coupling, dispersion term, vibrational entropy or narrowing of the gap by vibrations.", "lab_check": {"result": "This kind missed most of the marks that were set before it was compared with measurements. Only its levels passed. The figures are HSE06's, mostly for Si, Ge and GaN, and no gate oxide or silicon nitride was checked.", "levels": "Passed in HSE06 and DD-r²SCAN, and missed in the other two. 55 of 57 were found, and missed by 0.13 eV on average (10% of the gap), and by up to 0.67. DD-r²SCAN's missed by 0.13, HISS's by 0.18 and r²SCAN's by 0.28. Differences within a host missed by 0.14 eV, which is 90% of their mean size, though those over 0.2 eV had the right sign in 93% of pairs. The only three in oxides (Ga₂O₃ and ZnO) were all about 0.4 eV too shallow (34 to 71% of their depth). HSE06's gaps of GaN and AlN are 8% too narrow, and the other hybrids' 5 to 16% too wide. Oxides' gaps may be further off.", "relaxation_energies": "Missed. 20 were too large by 0.17 eV on average (53% of the measured mean), as an offset and not a factor, and the other hybrids' were larger still. In GaN about 0.07 eV of that comes from how the measured ones are defined. Changes within a host were good to 28%, and those over 0.1 eV had the right sign in 96% of pairs. Ten phonon energies were 37% too low, largely as they leave out the ions beyond the cell.", "light": "Missed. All 16 energies were too low, by 0.45 eV on average (17%; DD-r²SCAN's missed by 12% and HISS's by 11%) and by up to 1.3 in ZnO, though changes over 0.2 eV within a host all had the right sign. Ten widths in GaN were within 11% on average, but their order was unreliable.", "cross_sections": "Missed badly. 30 of 44 got a value. The 16 that release under three times their relaxation energy were off by a median factor of 10, and by up to 10⁵. The other 14 were off by a median factor of about 6,000, and by up to 10¹⁰ or more, nearly all too low, as were all 7 at attractive centres.", "barriers": "Missed. The cross-sections' own had a value for only 11, which missed by 0.02 eV on average, or as much as their size. Of the 16 classical barriers on the curves, 8 were under 0.1 eV, and the rest were 0.12 to 2.3 eV. So a high barrier or a small cross-section here doesn't show that the real capture is slow."}, "known_error": "A random sample, of 69 levels of 25 defects, was repeated in HSE06 in a cell about twice as large, at one k-point. In gaps over 2 eV the levels moved by 0.3% of the gap on average, the relaxation energies by 1.5% of their mean and the barriers by 5% of theirs. In narrower gaps those were 1.3%, 7% and 27%, the last mostly in a few cases. Cross-sections typically moved under twofold, but at worst by over 10⁵ (in Ge). By the later, fuller set of those repeats, about one in nine distances between the minima, and one in seven Huang–Rhys factors, moved by 10% or more. Searching 26 crossings in all coordinates changed their barriers by about 20% of their mean, and lowered 5 by over 0.1 eV. In a small cell, VASP's HSE06 repeated 172 sums of the two relaxation energies to 0.3% of their mean in the wider gaps, and to 0.5% in the narrower. In one more it ended in another electronic state, and was 55% higher. A barrier that rests on an extended curve is rough. Searching 61 defects again, with three times the random moves, found a lower state at 7 of their 183 stable charges (4%).", "definitions": "Q is the mass-weighted distance along the straight line from the higher charge's minimum (x = 0) to the lower's (x = 1). A charge's relaxation energy is its energy at the other's structure above its own minimum. Its phonon energy is from the cell's curvature along Q about that minimum, and its Huang–Rhys factor counts the phonons in its relaxation. A barrier on the curves is the least classical energy at which the two states meet, with the carrier at its band's edge. Tunnelling or a crossing off the line can make a real activation energy far lower, and a repulsive centre's field adds to it. Marcus's is (released − λ)²/4λ, for the mean relaxation energy λ, where the two are within twofold. A capture is inverted if it releases more than the final charge's relaxation energy. Light's energies are vertical ones, between the level and that band's edge. They're given where they lie in the gap and both charges keep the carrier on the defect, and don't show that it glows. A width is at half height, for a Gaussian. It takes one vibration along the line for all those in the cell, and so is narrower than they would give wherever soft and stiff ones both take part. A cross-section is for direct capture by many phonons alone, into one final structure, and is the coefficient over √(3kT/m), with the density-of-states mass. It leaves out capture through excited or hydrogen-like states, other vibrations, Auger capture and light, so a real one can be far larger. The carrier is taken to be in its band, though many oxides trap holes by themselves. A host's atom between the sites, with an empty site beside it, has sometimes just swung aside by about 1 Å, with its bonds whole. A small v is a vacancy.", "notes_with_values_in_HSE06_unless_they_name_another_method": ["Some of these results are doubtful; see the notes after them."], "band_gap_eV": {"HSE06": 3.21, "DD-r²SCAN": 3.69, "HISS": 4.06, "r²SCAN": 2.36}, "level_above_valence_band_eV": {"HSE06": 1.05, "DD-r²SCAN": 1.23, "HISS": 1.12, "r²SCAN": 0.98}, "distance_between_the_minima_u½Å": {"HSE06": 1.3, "DD-r²SCAN": 1.29, "HISS": 1.83, "r²SCAN": 1.29}, "longest_move_of_an_atom_Å": {"HSE06": 0.12, "DD-r²SCAN": 0.12, "HISS": 0.12, "r²SCAN": 0.13}, "part_of_each_relaxation_energy_from_ions_beyond_the_cell_eV": 0.14, "states": [{"charge": 0, "net_spin_μB": 3, "structure_in_HSE06": "One F lies between the sites, with 1 Mn at 1.81 Å, 4 Ga at 2.04 to 2.57 Å and 6 N at 2.27 to 2.47 Å. One Mn lies on a 4-fold site of Ga, with 1 F at 1.81 Å and 4 N at 1.92 to 2.01 Å. Those two atoms are 1.81 Å apart.", "relaxation_energy_eV": {"HSE06": 0.49, "DD-r²SCAN": 0.48, "HISS": 0.52, "r²SCAN": 0.49}, "phonon_energy_meV": {"HSE06": 43, "DD-r²SCAN": 42, "HISS": 32, "r²SCAN": 45}, "Huang_Rhys_factor": {"HSE06": 9.6, "DD-r²SCAN": 9.4, "HISS": 13.0, "r²SCAN": 9.4}}, {"charge": -1, "net_spin_μB": 4, "structure_in_HSE06": "One F lies between the sites, with 1 Mn at 1.81 Å, 4 Ga at 2.04 to 2.58 Å and 6 N at 2.29 to 2.46 Å. One Mn lies on a 4-fold site of Ga, with 1 F at 1.81 Å and 4 N at 1.95 to 2.08 Å. Those two atoms are 1.81 Å apart.", "relaxation_energy_eV": {"HSE06": 0.61, "DD-r²SCAN": 0.59, "HISS": 0.74, "r²SCAN": 0.59}, "phonon_energy_meV": {"HSE06": 47, "DD-r²SCAN": 47, "HISS": 41, "r²SCAN": 46}, "Huang_Rhys_factor": {"HSE06": 11.0, "DD-r²SCAN": 11.0, "HISS": 16.0, "r²SCAN": 11.0}}], "electron_capture": {"reaction": "Mn_Ga–F_i(0) + e⁻ → Mn_Ga–F_i(-1)", "centre": "neutral", "energy_released_eV": {"HSE06": 2.16, "DD-r²SCAN": 2.47, "HISS": 2.93, "r²SCAN": 1.38}, "Marcus's_barrier_eV": {"HSE06": 1.17, "DD-r²SCAN": 1.74, "HISS": 2.11, "r²SCAN": 0.33}, "emitted_light_eV": {"HSE06": 1.55, "DD-r²SCAN": 1.87, "HISS": 2.19, "r²SCAN": 0.79}, "its_width_at_0_K_eV": {"HSE06": 0.46, "DD-r²SCAN": 0.46, "HISS": 0.47, "r²SCAN": 0.45}, "absorbed_light_that_frees_the_carrier_eV": {"HSE06": 2.65, "DD-r²SCAN": 2.94, "HISS": 3.45, "r²SCAN": 1.87}, "doubts_on_the_cross_section": "In HSE06 the capture releases over three times its relaxation energy, where one vibration gives far too little, and other routes usually take over. The coupling along the line is very weak, as it is where symmetry forbids it, so other vibrations, or a band just past the edge, may carry the capture.", "direct_multiphonon_cross_section_at_300_K_cm²": {"HSE06": 2.5e-24, "DD-r²SCAN": "under 1e-24", "HISS": "under 1e-24", "r²SCAN": 4e-20}, "in_HSE06": {"coupling_eV_per_u½Å": 0.0015, "coupling_taken_at": "Mn_Ga–F_i(-1)", "Sommerfeld_factor_at_300_K": 1.0, "coefficient_at_300_K_cm³_per_s": 6.5e-17, "cross_section_cm²": {"150 K": "under 1e-24", "450 K": 2e-23}, "its_activation_energy_near_300_K_eV": 0.11}}, "hole_capture": {"reaction": "Mn_Ga–F_i(-1) + h⁺ → Mn_Ga–F_i(0)", "centre": "attractive", "energy_released_eV": {"HSE06": 1.05, "DD-r²SCAN": 1.23, "HISS": 1.12, "r²SCAN": 0.98}, "barrier_rests_on_an_extended_curve_in": "HSE06, DD-r²SCAN, HISS and r²SCAN", "Marcus's_barrier_eV": {"HSE06": 0.11, "DD-r²SCAN": 0.22, "HISS": 0.1, "r²SCAN": 0.09}, "emitted_light_eV": {"HSE06": 0.56, "DD-r²SCAN": 0.75, "HISS": 0.61, "r²SCAN": 0.49}, "its_width_at_0_K_eV": {"HSE06": 0.36, "HISS": 0.34}, "absorbed_light_that_frees_the_carrier_eV": {"HSE06": 1.67, "DD-r²SCAN": 1.82, "HISS": 1.87, "r²SCAN": 1.57}, "doubts_on_the_cross_section": "An attractive centre often captures much faster through its hydrogen-like states. A value over 3.2e-14 cm² passes what s-wave scattering allows at 300 K, so it only shows that the capture is very fast.", "direct_multiphonon_cross_section_at_300_K_cm²": {"HSE06": 8.4e-15, "DD-r²SCAN": 1.5e-15, "HISS": 6e-15, "r²SCAN": 3.4e-14}, "its_range_among_the_hybrids_in_decades": 0.7, "in_HSE06": {"coupling_eV_per_u½Å": 0.07, "coupling_taken_at": "Mn_Ga–F_i(0)", "Sommerfeld_factor_at_300_K": 12.0, "coefficient_at_300_K_cm³_per_s": 8.5e-08, "cross_section_cm²": {"150 K": 1.1e-14, "450 K": 9.8e-15}, "its_activation_energy_near_300_K_eV": 0.0}}, "agreement_between_methods": {"the_level_lies": {"in the gap's lower half": "HSE06, DD-r²SCAN, HISS and r²SCAN"}, "the_lower_barrier_on_the_curves_is": {"the hole's": "HSE06, DD-r²SCAN, HISS and r²SCAN"}, "the_electron's_capture_is": {"inverted": "HSE06, DD-r²SCAN, HISS and r²SCAN"}, "the_hole's_capture_is": {"inverted": "HSE06, DD-r²SCAN, HISS and r²SCAN"}, "range_of_λ_among_the_hybrids_as_percent_of_its_mean": 17}, "atoms_in_HSE06": {"orbital_that_takes_the_carrier": "By Löwdin's projections at x = 0.5 and one k-point, which can make like atoms differ, it has 29% on Mn1 (mostly d), 24% on N3 (mostly p) and 23% on N2 (mostly p), and 3% on the half of the atoms that is furthest from the defect.", "columns": "atom | place at x = 0, in Å from the defect's middle | move to x = 1, in Å | moments at x = 0 and 1, in μB | Bader charges likewise", "nearest_atoms": ["F1 | 0.72 0.42 0.36 | -0.01 -0.01 -0.03 | 0.01 0.02 | -0.79 -0.80", "Mn1 | -0.72 -0.42 -0.36 | -0.02 -0.01 -0.01 | 3.09 3.64 | 1.73 1.65", "N1 | -2.29 -1.32 -1.00 | -0.05 -0.03 -0.02 | 0.00 0.01 | -1.61 -1.66", "N2 | -0.82 1.38 -1.13 | -0.03 0.12 0.00 | -0.10 0.05 | -1.52 -1.67", "N3 | 0.79 -1.41 -1.13 | 0.09 -0.08 0.00 | -0.11 0.05 | -1.52 -1.67", "N4 | -0.90 -0.52 1.65 | 0.02 0.01 0.06 | 0.05 0.04 | -1.61 -1.64", "Ga1 | 0.84 2.31 -0.39 | -0.04 -0.01 -0.01 | 0.01 0.01 | 1.75 1.75", "Ga2 | 2.42 -0.43 -0.39 | -0.02 -0.03 -0.01 | 0.01 0.01 | 1.75 1.75", "N5 | 2.48 -0.49 1.61 | 0.00 0.00 0.00 | 0.00 0.00 | -1.65 -1.66", "N6 | 0.82 2.39 1.61 | 0.00 0.00 0.00 | 0.00 0.00 | -1.65 -1.66", "N7 | 2.47 1.42 -1.08 | -0.01 -0.01 0.00 | 0.00 0.00 | -1.68 -1.68", "Ga3 | -2.39 2.30 -0.40 | 0.01 0.03 -0.01 | 0.00 0.01 | 1.68 1.69", "Ga4 | 0.80 -3.23 -0.40 | 0.03 -0.01 -0.01 | 0.00 0.01 | 1.68 1.69"]}, "curves_in_HSE06": {"columns": "x | Q in u½Å | the cell's energy in eV above its own minimum, of Mn_Ga–F_i(0) | of Mn_Ga–F_i(-1). Brackets mark a point that the curve leaves out, as one charge's electrons are changing their state there or before it, and a dash one that wasn't obtained.", "points": ["-2.35 | -3.06 | 2.622 | (5.453)", "-1.78 | -2.31 | 1.420 | 3.823", "-1.20 | -1.57 | 0.621 | 2.374", "-0.61 | -0.80 | 0.153 | 1.247", "0.00 | 0.00 | 0.000 | 0.468", "0.25 | 0.33 | 0.023 | 0.261", "0.50 | 0.65 | 0.092 | 0.115", "0.75 | 0.98 | 0.202 | 0.029", "1.00 | 1.30 | 0.350 | 0.000", "1.55 | 2.02 | (0.715) | 0.136", "2.16 | 2.82 | – | 0.593", "2.80 | 3.65 | – | 1.394", "3.48 | 4.53 | – | 2.593"]}, "host_crystal": {"primitive_cell_Å": ["3.1839 0.0000 0.0000", "-1.5920 2.7574 0.0000", "0.0000 0.0000 5.1846"], "supercell_matrix": [[3, -1, 1], [-2, -3, 2], [1, -2, -2]], "nearest_image_Å": 12.6, "means_over_directions_in_r²SCAN": {"optical_permittivity": 5.43, "static_permittivity": 9.95, "mean_longitudinal_optical_phonon_meV": 91}, "masses_of_one_band_and_valley_in_HSE06": {"electron": {"density_of_states": 0.2, "harmonic_mean": 0.2}, "hole": {"density_of_states": 1.4, "harmonic_mean": 0.51}}}, "notes_on_the_results": {"notes_with_values_in_HSE06_unless_they_name_another_method": ["This Mn_Ga–F_i(0) lies 0.02 eV above the lowest that was found at that charge. The level between the two charges' lowest states is at 1.08 eV from the valence band's edge.", "In DD-r²SCAN and r²SCAN the carrier changes its orbital on the defect between the minima. The curves keep to one orbital, so barriers beyond that change are less sure."]}, "run_times": ["HSE06 relaxation and search for lower electronic states in our DFT code, 3 runs (157 atoms): 38 to 51 s each on one H100.", "HSE06 in our DFT code: both charges' relaxations, the points of both curves, and the searches for lower electronic states (157 atoms): 318 s on one H100.", "HSE06 relaxation of the perfect supercell, and band edges in the primitive cell, in our DFT code (156 atoms): 16 s on one H200.", "HSE06 electron–phonon couplings with the band edges in our DFT code (157 atoms): 177 s on one H100.", "DD-r²SCAN in our DFT code: both charges' relaxations, the points of both curves, and the searches for lower electronic states (157 atoms): 376 s on one H100.", "DD-r²SCAN relaxation of the perfect supercell, and band edges in the primitive cell, in our DFT code (156 atoms): 23 s on one H200.", "HISS in our DFT code: both charges' relaxations, the points of both curves, and the searches for lower electronic states (157 atoms): 353 s on one H100.", "HISS relaxation of the perfect supercell, and band edges in the primitive cell, in our DFT code (156 atoms): 27 s on one H200.", "r²SCAN in our DFT code: both charges' relaxations, the points of both curves, and the searches for lower electronic states (157 atoms): 1,438 s on 32 vCPUs (Intel Xeon 6975P-C).", "r²SCAN relaxation of the perfect supercell, and band edges in the primitive cell, in our DFT code (156 atoms): 24 s on 32 vCPUs (AMD EPYC)."]}